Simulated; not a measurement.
{"formula": "Ba2GaMoO6", "space_group": "I4/mmm", "property": "band gap", "method": {"name": "HSE06, without phonons or spin–orbit coupling", "program": "dft", "known_error": "In our one test on a magnet of a 4d or 5d metal HSE06's gap was about 2 eV wider than the measured one, and in 44 magnetic insulators of 3d metals it missed by 0.7 eV on average."}, "notes": ["Whether the gap is direct is judged in the zone of the magnetic cell, which is twice as large as the crystal's primitive cell and folds its bands.", "An atomic sphere holds only a third to three quarters of a 4d or 5d ion's spin.", "The remaining notes are on the crystal's structure and ground state.", "The gap in r²SCAN+U may be too narrow, but a U on Mo or W can also open a gap in a crystal that is really a metal.", "r²SCAN+U can choose the wrong magnetic order, or give one to a crystal that really has none.", "A U can give moments to a compound with one d electron that really has none, as it does the metal SrVO₃, and VO₂, whose ions really pair."], "caution": "Some of these results are doubtful; see the notes after them.", "values": {"band_gap_eV": 1.55, "gap_type": "direct", "least_direct_gap_eV": 1.55, "sizes_of_the_largest_moments_within_atomic_spheres_μB": {"Mo": 0.5}}, "structure": {"cell": {"a": 5.707, "c": 7.96}, "sites": [["Ba", "4d", 0, 0.5, 0.25], ["Ga", "2a", 0, 0, 0], ["Mo", "2b", 0, 0, 0.5], ["O", "4e", 0, 0, 0.2602], ["O", "8h", 0.248, 0.248, 0]], "relaxed_in": "r²SCAN+U (U = 2.7 eV on Mo)", "starting_structure": "a calculated one from the Alexandria database"}, "ground_state": {"method": "r²SCAN+U", "program": "dft", "energy_above_hull_meV_per_atom": 42, "band_gap_eV": 1.02, "magnetic_order": "antiferromagnetic"}, "notes_on_the_results": {"notes": ["HSE06 can hold up moments and open a false gap in a compound of a 4d or 5d metal that is really a metal, as many ruthenates and molybdates are."]}, "run_times": {"this_property": ["HSE06 single point with band energies (20 atoms, 32 k-points, bands at 1 k-point, spin-polarised): 19 s on 16 vCPUs (AMD EPYC)."]}}